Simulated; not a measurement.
{"formula": "LaNi4Al", "space_group": "P-6m2", "property": "orbital make-up of the electronic states", "method": {"name": "r²SCAN, with Löwdin's projections of the states", "program": "our DFT code", "known_error": "In our tests on 61 crystals, our DFT code and VASP agreed within 0.05 eV on a centre and 1 point on a share nine times in ten, but another choice of orbitals often changes a share by 10 to 60% of itself, and typically moves a centre by 0.1 eV, or by 0.3 for an early metal's d and 0.7 for a metal's p."}, "notes": ["Our DFT code projects the states on free atoms' orbitals, made orthogonal by Löwdin's method, and our own script averages over energy, so counts and shares are approximate.", "A shell's centre is the mean energy of the middle 80% of its filled states, over all its element's atoms, and its marks are the means around their 10% and 90% points. Its count includes its share of the bonds, so a formally empty shell has one too.", "Energies are from the Fermi level, and states are counted down to −12 eV, or −17 for La 5d and Al 3p. A shell may have gaps between its marks, so its centre is a mean and needn't be a level. Weight in a distant band can pull a mark far out, and the centre too.", "Densities of states are of both spins, and are converged to about 5%, except beside narrow peaks and in dips. Those at the Fermi level are averaged over about 0.1 eV, so beside a steep edge they take in its tail.", "The rest of the states lies in shells that aren't named, such as most elements' outer s, or in no orbital, as between the atoms. Most metals' empty p shells aren't projected on, so their neighbours' counts and shares take in part of that weight.", "The d shell of La is wide enough to take in part of the neighbours' states, so its weight in the filled states and at the Fermi level can be too high.", "The f shell of La is empty in the free atom, so its count is mixed in from other states, and its weight in the filled states and at the Fermi level depends much on the projection."], "values": {"filled_shells": {"La 5d": {"electrons_per_atom": 2.5, "centre_eV": -2.83, "lower_mark_eV": -5.7, "upper_mark_eV": -0.8}, "La 4f": {"electrons_per_atom": 0.2, "centre_eV": -1.81, "lower_mark_eV": -3.7, "upper_mark_eV": -0.4}, "Ni 3d": {"electrons_per_atom": 8.9, "centre_eV": -1.81, "lower_mark_eV": -3.2, "upper_mark_eV": -0.6}, "Al 3p": {"electrons_per_atom": 2.3, "centre_eV": -3.36, "lower_mark_eV": -8.4, "upper_mark_eV": -0.9}}, "states_at_the_fermi_level_per_eV_per_atom": 0.59, "mean_states_per_eV_per_atom_in_ranges_from_the_fermi_level": {"−1.5 to 0 eV": 1.74, "−0.3 to 0 eV": 0.91, "0 to 0.3 eV": 0.44, "0 to 1.5 eV": 0.61}, "shares_at_the_fermi_level_percent": {"Ni 3d": 61, "La 5d": 12, "Al 3p": 10, "La 4f": 2, "the rest": 16}, "states_at_the_fermi_level_per_eV_per_atom_of_its_element": {"La 5d": 0.41, "La 4f": 0.058, "Ni 3d": 0.54, "Al 3p": 0.36}}, "structure": {"cell": {"a": 5.158, "c": 3.836}, "sites": [["La", "1a", 0, 0, 0], ["Ni", "1c", "1/3", "2/3", 0], ["Ni", "3k", 0.497, 0.503, 0.5], ["Al", "1e", "2/3", "1/3", 0]], "relaxed_in": "r²SCAN", "starting_structure": "a calculated one from the Alexandria database"}, "ground_state": {"method": "r²SCAN", "program": "our DFT code", "energy_above_hull_meV_per_atom": 53, "magnetic_order": "none"}, "notes_on_the_results": {"notes": ["Within 1.5 eV of the Fermi level the density of states, per eV and atom and averaged over about 0.1 eV, is highest (2.51) at −1.05 eV. Within 1.5 eV of the Fermi level it is lowest (0.38) at +0.25 eV.", "The remaining notes are on the crystal's structure and ground state.", "The crystal lies 53 meV per atom above another structure of this formula, one from the Materials Project in space group Cmmm."]}, "run_times": {"this_property": ["Our DFT code, r²SCAN single point with density of states (6 atoms, 576 k-points, 3,825-point k-mesh for the density of states): 82 s on 4 vCPUs (Intel Xeon)."]}}